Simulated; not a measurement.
{"formula": "MgBe2Se3", "space_group": "Cc", "property": "infrared spectrum", "method": {"name": "r²SCAN, from the harmonic vibrations at Γ and the Born charges", "program": "dft", "known_error": "In our tests of r²SCAN on 200 measured infrared and Raman lines of 41 crystals, half of the frequencies were within 1.6% and nine in ten within 7%, soft ones worst, but no intensity was compared with a measurement."}, "notes": ["By symmetry, the optical modes are 16A′ + 17A″, seen in both Raman and infrared spectra.", "Only a few kinds of bond are examined in naming a mode's motion, so it may also stretch others.", "The lines are at their harmonic, transverse frequencies. Stability away from Γ wasn't calculated. Intensities are areas, averaged over directions and for a mole of the formula as it's written. A relative one has the largest as 100. Brackets give the direction of the field that is absorbed. Only the main shares of the kinetic energy are given.", "The remaining notes are on the crystal's structure and ground state.", "The gap in r²SCAN is typically 20 to 30% too narrow, by our tests."], "values": {"infrared_active_lines": 33, "strongest_line_cm-1": 439, "its_intensity_km_per_mol": 640, "total_intensity_km_per_mol": 2767, "highest_polar_longitudinal_frequency_cm-1": 533, "lines": [{"frequency_cm-1": 81, "symmetry": "A″ (∥ b)", "relative_intensity": 0, "raman_active": true, "kinetic_energy": "Se 82%"}, {"frequency_cm-1": 84, "symmetry": "A′ (⊥ b)", "relative_intensity": 0, "raman_active": true, "kinetic_energy": "Se 83%"}, {"frequency_cm-1": 101, "symmetry": "A″ (∥ b)", "relative_intensity": 0, "raman_active": true, "kinetic_energy": "Se 83%"}, {"frequency_cm-1": 108, "symmetry": "A′ (⊥ b)", "relative_intensity": 0, "raman_active": true, "kinetic_energy": "Se 84%"}, {"frequency_cm-1": 125, "symmetry": "A″ (∥ b)", "relative_intensity": 0, "raman_active": true, "kinetic_energy": "Se 89%"}, {"frequency_cm-1": 129, "symmetry": "A′ (⊥ b)", "relative_intensity": 0, "raman_active": true, "kinetic_energy": "Se 86%"}, {"frequency_cm-1": 148, "symmetry": "A″ (∥ b)", "relative_intensity": 0, "raman_active": true, "kinetic_energy": "Se 86%"}, {"frequency_cm-1": 149, "symmetry": "A′ (⊥ b)", "relative_intensity": 0, "raman_active": true, "kinetic_energy": "Se 88%"}, {"frequency_cm-1": 162, "symmetry": "A′ (⊥ b)", "relative_intensity": 0, "raman_active": true, "kinetic_energy": "Se 90%"}, {"frequency_cm-1": 166, "symmetry": "A″ (∥ b)", "relative_intensity": 0, "raman_active": true, "kinetic_energy": "Se 90%"}, {"frequency_cm-1": 175, "symmetry": "A″ (∥ b)", "relative_intensity": 0, "raman_active": true, "kinetic_energy": "Se 98%"}, {"frequency_cm-1": 181, "symmetry": "A′ (⊥ b)", "relative_intensity": 0, "raman_active": true, "kinetic_energy": "Se 97%"}, {"frequency_cm-1": 191, "symmetry": "A″ (∥ b)", "relative_intensity": 0, "raman_active": true, "kinetic_energy": "Se 99%"}, {"frequency_cm-1": 195, "symmetry": "A′ (⊥ b)", "relative_intensity": 0, "raman_active": true, "kinetic_energy": "Se 99%"}, {"frequency_cm-1": 200, "symmetry": "A″ (∥ b)", "relative_intensity": 0, "raman_active": true, "kinetic_energy": "Se 98%"}, {"frequency_cm-1": 287, "symmetry": "A′ (⊥ b)", "relative_intensity": 19, "raman_active": true, "kinetic_energy": "Mg 72%, Se 28%"}, {"frequency_cm-1": 294, "symmetry": "A″ (∥ b)", "relative_intensity": 8, "raman_active": true, "kinetic_energy": "Mg 76%, Se 24%"}, {"frequency_cm-1": 302, "symmetry": "A′ (⊥ b)", "relative_intensity": 14, "raman_active": true, "kinetic_energy": "Mg 79%, Se 21%"}, {"frequency_cm-1": 306, "symmetry": "A″ (∥ b)", "relative_intensity": 18, "raman_active": true, "kinetic_energy": "Mg 78%, Se 21%"}, {"frequency_cm-1": 309, "symmetry": "A′ (⊥ b)", "relative_intensity": 13, "raman_active": true, "kinetic_energy": "Mg 79%, Se 20%"}, {"frequency_cm-1": 310, "symmetry": "A″ (∥ b)", "relative_intensity": 2, "raman_active": true, "kinetic_energy": "Mg 79%, Se 20%"}, {"frequency_cm-1": 384, "symmetry": "A′ (⊥ b)", "relative_intensity": 50, "raman_active": true, "kinetic_energy": "Be 92%", "motion": "stretches Be–Se"}, {"frequency_cm-1": 406, "symmetry": "A″ (∥ b)", "relative_intensity": 7, "raman_active": true, "kinetic_energy": "Be 93%", "motion": "stretches Be–Se"}, {"frequency_cm-1": 416, "symmetry": "A′ (⊥ b)", "relative_intensity": 15, "raman_active": true, "kinetic_energy": "Be 94%", "motion": "stretches Be–Se"}, {"frequency_cm-1": 418, "symmetry": "A″ (∥ b)", "relative_intensity": 9, "raman_active": true, "kinetic_energy": "Be 95%", "motion": "stretches Be–Se"}, {"frequency_cm-1": 439, "symmetry": "A′ (⊥ b)", "relative_intensity": 100, "raman_active": true, "kinetic_energy": "Be 91%", "motion": "stretches Be–Se"}, {"frequency_cm-1": 461, "symmetry": "A″ (∥ b)", "relative_intensity": 74, "raman_active": true, "kinetic_energy": "Be 92%", "motion": "stretches Be–Se"}, {"frequency_cm-1": 462, "symmetry": "A′ (⊥ b)", "relative_intensity": 56, "raman_active": true, "kinetic_energy": "Be 92%", "motion": "stretches Be–Se"}, {"frequency_cm-1": 473, "symmetry": "A″ (∥ b)", "relative_intensity": 3, "raman_active": true, "kinetic_energy": "Be 97%", "motion": "stretches Be–Se"}, {"frequency_cm-1": 487, "symmetry": "A″ (∥ b)", "relative_intensity": 14, "raman_active": true, "kinetic_energy": "Be 95%", "motion": "stretches Be–Se"}, {"frequency_cm-1": 491, "symmetry": "A′ (⊥ b)", "relative_intensity": 7, "raman_active": true, "kinetic_energy": "Be 97%", "motion": "stretches Be–Se"}, {"frequency_cm-1": 507, "symmetry": "A′ (⊥ b)", "relative_intensity": 14, "raman_active": true, "kinetic_energy": "Be 97%", "motion": "stretches Be–Se"}, {"frequency_cm-1": 507, "symmetry": "A″ (∥ b)", "relative_intensity": 7, "raman_active": true, "kinetic_energy": "Be 98%", "motion": "stretches Be–Se"}]}, "structure": {"cell": {"a": 6.624, "b": 11.589, "c": 6.565, "beta": 108.44}, "sites": [["Mg", "4a", 0, 0.0877, 0], ["Be", "4a", 0.0024, 0.4167, 0.9946], ["Be", "4a", 0.4961, 0.2431, 0.9937], ["Se", "4a", 0.3549, 0.3986, 0.0964], ["Se", "4a", 0.3594, 0.2315, 0.6274], ["Se", "4a", 0.4054, 0.0803, 0.1305]], "relaxed_in": "r²SCAN", "starting_structure": "a calculated one from the Alexandria database"}, "ground_state": {"method": "r²SCAN", "program": "dft", "energy_above_hull_meV_per_atom": 51, "magnetic_order": "none"}, "notes_on_the_results": {"notes": ["The Born charges, as means over directions and each element's atoms, are 1.94 for Mg, 1.73 for Be and −1.80 for Se. A line's dipole needn't follow from the mean Born charges, since their principal values run from −2.12 to −1.48 for Se."]}, "run_times": {"this_property": ["r²SCAN DFPT Γ-point phonons, permittivity and Born charges with their ground state (12 atoms, 36 k-points, further k-points of its own for the field's response): 35 s on 16 vCPUs (AMD EPYC)."]}}